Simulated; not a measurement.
{"formula": "MgFeGe2O6", "space_group": "C2/c", "property": "dielectric response", "method": {"name": "r²SCAN+U (U = 2.5 eV on Fe) finite displacements for the vibrations and the Born charges, by forces and Berry phases, and HSE06 perturbation theory for the electronic permittivity, at 0 K, in its magnetic order", "program": "dft", "known_error": "In our tests of this method on magnetic insulators in which HSE06 gave a value, most of them with a U, the electronic permittivity was typically 5% from the measured one (12 crystals, whose mean errors reached 10%), and the static one typically 7% (15, many measured at room temperature, whose mean errors reached 21%)."}, "notes": ["Perturbation theory here doesn't take r²SCAN with spin, so the electronic permittivity is HSE06's, on the same structure.", "The indices and the reflectance, at normal incidence, hold well below the gap and above the vibrations, and the polarisability is by Clausius and Mossotti's relation. A single permittivity is a mean over directions, and the single index and the reflectance follow from the mean electronic permittivity. The principal indices are listed lowest first, and the birefringence is their spread.", "Tensors have x along a and y in the plane of a and b, and a Born tensor is that of the atom at its site's listed position, with a row for each direction of the field. An element's sites are numbered in the structure's order.", "The listed frequencies are harmonic, at Γ and transverse, with each degenerate set given once. Stability away from Γ wasn't calculated.", "The remaining notes are on the crystal's structure and ground state.", "In our tests on oxides, the gap in r²SCAN with a U missed measured ones by 0.5 eV on average, and was about as often too wide as too narrow.", "r²SCAN+U can choose the wrong magnetic order, or give one to a crystal that really has none."], "caution": "Some of these results are doubtful; see the notes after them.", "structure": {"cell": {"a": 9.671, "b": 9.041, "c": 5.174, "beta": 99.8}, "sites": [["Mg", "4e", 0, 0.2294, 0.25], ["Fe", "4e", 0, 0.5913, 0.25], ["Ge", "8f", 0.198, 0.0941, 0.7886], ["O", "8f", 0.1147, 0.2391, 0.6151], ["O", "8f", 0.1194, 0.405, 0.141], ["O", "8f", 0.1395, 0.0696, 0.0997]], "relaxed_in": "r²SCAN+U (U = 2.5 eV on Fe)", "starting_structure": "a calculated one from the Materials Project"}, "values": {"static_permittivity": 8.54, "electronic_permittivity": 3.4, "ionic_permittivity": 5.14, "refractive_index": 1.85, "principal_refractive_indices": [1.827, 1.835, 1.873], "birefringence": 0.046, "reflectance_below_the_gap": 0.088, "electronic_polarisability_Å3_per_formula_unit": 11.8, "static_permittivity_tensor": [[9.5, 0, -0.42], [0, 8.11, 0], [-0.42, 0, 8.01]], "electronic_permittivity_tensor": [[3.38, 0, 0.07], [0, 3.37, 0], [0.07, 0, 3.47]], "born_charges_e": [{"site": "Mg", "mean": 2.23, "tensor": [[2.28, 0, -0.05], [0, 2.17, 0], [0.02, 0, 2.25]]}, {"site": "Fe", "mean": 2.37, "tensor": [[2.35, 0, -0.04], [0, 2.62, 0], [0.14, 0, 2.14]]}, {"site": "Ge", "mean": 3.28, "tensor": [[3.21, -0.26, 0.11], [0.1, 3.14, -0.29], [0.02, 0.27, 3.49]]}, {"site": "O1", "mean": -1.78, "tensor": [[-1.72, 0.51, -0.17], [0.43, -1.96, 0.25], [-0.2, 0.13, -1.66]]}, {"site": "O2", "mean": -1.89, "tensor": [[-2.27, 0.16, -0.2], [0.03, -1.7, -0.05], [-0.17, -0.18, -1.7]]}, {"site": "O3", "mean": -1.91, "tensor": [[-1.54, 0.09, 0.32], [0.12, -1.87, 0.53], [0.28, 0.6, -2.32]]}], "infrared_active_frequencies_cm-1": [152, 173, 181, 208, 239, 244, 261, 278, 283, 296, 301, 314, 326, 354, 380, 382, 413, 452, 453, 538, 593, 683, 717, 741, 776, 830, 840], "permittivity_that_each_adds": [0.02, 0.12, 0.06, 0.33, 0.76, 0.31, 0.0, 0.01, 0.1, 0.36, 0.0, 0.14, 0.01, 0.2, 0.92, 0.61, 0.02, 0.03, 0.22, 0.23, 0.04, 0.17, 0.1, 0.25, 0.01, 0.06, 0.07], "other_optical_frequencies_cm-1": [110, 120, 150, 153, 167, 190, 203, 205, 255, 259, 282, 283, 298, 312, 332, 363, 390, 395, 405, 444, 458, 462, 566, 581, 683, 699, 765, 786, 821, 834], "highest_polar_longitudinal_frequency_cm-1": 886}, "ground_state": {"method": "r²SCAN+U", "program": "dft", "energy_above_hull_meV_per_atom": 9, "magnetic_order": "antiferromagnetic"}, "notes_on_the_results": {"notes": ["Of the 5.14 that the ions add to the mean permittivity, 0.92 comes from the vibration at 380 cm⁻¹ (kinetic energy 81% O), 0.76 from that at 239 cm⁻¹ (59% O, 22% Ge and 15% Fe) and 0.61 from that at 382 cm⁻¹ (80% O and 12% Mg). The lowest vibration that adds 0.1 or more is at 173 cm⁻¹ (39% Fe, 36% Ge and 17% O), and adds 0.12. The polar vibrations' mean frequency, weighted by what each adds and taken over inverse squares, is 307 cm⁻¹.", "The lowest optical vibration's kinetic energy is 59% Ge, 18% O and 18% Fe, and the highest one's 84% O and 16% Ge.", "Where the gap without exact exchange is narrow or closed, as it is here, HSE06's electronic permittivity can be far off.", "The structure's symmetry forbids piezoelectricity.", "A comparison in PBEsol, with a U of 3.5 eV on Fe, on the crystal relaxed again, gave no result. One of its runs stopped before its end. That relaxation, and any run in PBEsol with phonons or Berry phases, count in this record's times, but not in its values."]}, "run_times": {"this_property": ["r²SCAN+U finite-difference Γ-point phonons with their ground state (40 atoms, 54 k-points, spin-polarised): 18 min on 16 vCPUs (AMD EPYC).", "r²SCAN+U single point with Berry-phase polarisation, 31 runs (40 atoms, 112 k-points, spin-polarised): 50 s to 6.0 min each on 16 vCPUs, summing to 1.8 h.", "HSE06 single point (40 atoms, 20 k-points, spin-polarised): 17 min on 16 vCPUs (Intel Xeon).", "HSE06 DFPT permittivity and Born charges with their ground state (40 atoms, 20 k-points, further k-points of its own for the field's response, spin-polarised): 41 min on 32 vCPUs (Intel Xeon).", "PBEsol+U single point, 3 runs (40 atoms, spin-polarised): from 21 s (24 k-points) to 55 s (84 k-points) on 4 vCPUs, summing to 97 s.", "PBEsol+U search for the lowest filling of the orbitals (40 atoms, 6 k-points, spin-polarised, light settings): 1.8 min on 4 vCPUs (Intel Xeon).", "PBEsol+U relaxation (40 atoms, 24 k-points, spin-polarised, 6 steps): 8 s on one H100 GPU.", "PBEsol+U single point with band energies (40 atoms, 84 k-points, bands at 46 k-points, spin-polarised): 4 s on one H100 GPU.", "PBEsol+U single point with band energies (40 atoms, 84 k-points, bands at 11 k-points, spin-polarised): 82 s on 4 vCPUs (Intel Xeon 6975P-C).", "PBEsol+U DFPT Γ-point phonons, permittivity and Born charges with their ground state, unfinished (40 atoms, 54 k-points, spin-polarised): 2.5 h on 16 vCPUs (AMD EPYC).", "Together these used 100 vCPU-hours and 12 s of an H100."]}}